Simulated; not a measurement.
{"formula": "C12H12CrO6", "space_group": "R3", "property": "band gap", "method": {"name": "HSE06, without phonons or spin–orbit coupling, but for the values that name the coupling", "program": "dft", "known_error": "In our tests on crystals of molecules or rare-gas atoms, HSE06's gap was 2 to 4.6 eV narrower than our G₀W₀'s and 3.8 narrower than one measured band gap, though 0.3 above one edge of absorption."}, "notes": ["HSE06's band edges were sought on its k-mesh, at points where the ground state's bands lie at or near their edges, and where its own levels pointed to a narrower gap. So a place that symmetry doesn't fix is usually taken from those bands, and is only rough.", "Coordinates of k are in the reciprocal axes of the conventional cell."], "structure": {"cell": {"a": 12.282, "c": 6.762}, "sites": [["Cr", "3a", 0, 0, -0.0056], ["H", "9b", 0.0087, 0.317, 0.3331], ["H", "9b", 0.0226, 0.5705, 0.8225], ["H", "9b", 0.0325, 0.5417, 0.075], ["H", "9b", 0.2136, 0.7805, 0.9079], ["C", "9b", 0.043, 0.906, 0.8408], ["C", "9b", 0.0641, 0.1327, 0.251], ["C", "9b", 0.0593, 0.5285, 0.9262], ["C", "9b", 0.1321, 0.0676, 0.2507], ["O", "9b", 0.0033, 0.399, 0.8835], ["O", "9b", 0.0712, 0.8438, 0.7492]], "relaxed_in": "r²SCAN+rVV10", "starting_structure": "a measured one from the Crystallography Open Database"}, "values": {"band_gap_eV": 4.4, "gap_type": "direct", "valence_top_at": "near k = (0.02, −0.01, 0.24)", "conduction_bottom_at": "near k = (0.02, −0.01, 0.24)", "least_direct_gap_eV": 4.4, "band_gap_with_spin_orbit_eV": 4.39}, "ground_state": {"method": "r²SCAN+rVV10", "program": "dft", "energy_above_hull_meV_per_atom": 294, "band_gap_eV": 3.55, "magnetic_order": "none"}, "notes_on_the_results": {"notes": ["The valence bands are as high at a point near k = (0.01, 0, 0.38), to within 0.01 eV.", "The gap with spin–orbit coupling is HSE06's, less the 0.01 eV that the coupling takes from the gap in r²SCAN on this structure.", "The remaining notes are on the crystal's structure and ground state.", "Its volume ends 8% smaller than in the measured structure from which it began. The calculation leaves out thermal and zero-point expansion."]}, "run_times": {"this_property": ["HSE06 single point with band energies (31 atoms, 3×3×3 k-mesh, bands at 6 k-points): 37 s on 16 vCPUs (AMD EPYC).", "r²SCAN single point (31 atoms, 32 k-points): 16 s on 4 vCPUs (AMD EPYC).", "r²SCAN single point (31 atoms, 135 k-points): 11 s on 16 vCPUs (AMD EPYC).", "r²SCAN single point with band energies, 3 runs (31 atoms, 32 k-points): from 8 s (bands at 42 k-points) to 11 s (bands at 38 k-points) on 16 vCPUs (AMD EPYC), summing to 27 s.", "r²SCAN+SOC single point with band energies (31 atoms, 32 k-points, with a search for the band edges over many further k-points): 33 s on 16 vCPUs (AMD EPYC).", "Together these used 30 vCPU-minutes.", "Of these, the runs added for a study of the band edges with spin–orbit coupling (methods run: r²SCAN, r²SCAN+SOC) used 20 vCPU-minutes.", "A calculation may also rest on runs that weren't added for it."]}}